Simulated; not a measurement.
{"formula": "Fe2(PO4)Cl", "space_group": "C2/c", "property": "electric field gradients and quadrupole couplings", "method": {"name": "r²SCAN+U (U = 2.5 eV on Fe)", "program": "dft", "known_error": "In our tests on 74 crystals, none a known magnet or with a U, 83 quadrupole couplings lay typically 10% from the measured ones, but small ones can be far off, and in four salts with nearly degenerate d orbitals Fe's Mössbauer splittings were mostly 1.6 to 3 times too large."}, "notes": ["The gradients are for atoms at rest. Vzz is the tensor's principal value of largest size. A coupling is the size of eQVzz/h, for the isotope's tabulated quadrupole moment Q (Stone, IAEA, INDC(NDS)-0833, 2021). A site's number counts its element's sites in the structure's order.", "The gradients are those of the magnetic state, whose order, uneven filling of the orbitals or slight distortion can give a site a gradient or an asymmetry that the structure's symmetry forbids. Where it makes a site's atoms differ, the largest is given. An NQR line leaves out the hyperfine field of that order, which would split it.", "The remaining notes are on the crystal's structure and ground state.", "In our tests on oxides, the gap in r²SCAN with a U missed measured ones by 0.5 eV on average, and was about as often too wide as too narrow.", "r²SCAN+U can choose the wrong magnetic order, or give one to a crystal that really has none."], "caution": "The crystal's structure or ground state is in some doubt; see the notes after the results.", "values": {"sites": {"Fe1": {"Vzz_1e21_V_per_m2": 12.3, "asymmetry": 0.5}, "Fe2": {"Vzz_1e21_V_per_m2": 15.5, "asymmetry": 0.04}, "Fe3": {"Vzz_1e21_V_per_m2": 14.9, "asymmetry": 0.46}, "P": {"Vzz_1e21_V_per_m2": -1.76, "asymmetry": 0.64}, "O1": {"Vzz_1e21_V_per_m2": 8.54, "asymmetry": 0.04, "isotope": "17O", "quadrupole_coupling_size_MHz": 5.28, "highest_NQR_line_MHz": 1.58}, "O2": {"Vzz_1e21_V_per_m2": 9.36, "asymmetry": 0.57, "isotope": "17O", "quadrupole_coupling_size_MHz": 5.79, "highest_NQR_line_MHz": 1.64}, "O3": {"Vzz_1e21_V_per_m2": 9.47, "asymmetry": 0.54, "isotope": "17O", "quadrupole_coupling_size_MHz": 5.86, "highest_NQR_line_MHz": 1.67}, "O4": {"Vzz_1e21_V_per_m2": 9.93, "asymmetry": 0.01, "isotope": "17O", "quadrupole_coupling_size_MHz": 6.15, "highest_NQR_line_MHz": 1.84}, "Cl": {"Vzz_1e21_V_per_m2": 5.65, "asymmetry": 0.46, "Vzz_axis": "towards a neighbouring Fe", "isotope": "35Cl", "quadrupole_coupling_size_MHz": 11.2, "highest_NQR_line_MHz": 5.77}}}, "structure": {"cell": {"a": 13.681, "b": 9.248, "c": 9.347, "beta": 132.18}, "sites": [["Fe", "4a", 0, 0, 0], ["Fe", "4e", 0, 0.2845, 0.25], ["Fe", "8f", 0.1884, 0.2569, 0.1777], ["P", "8f", 0.2299, 0.0119, 0.4798], ["O", "8f", 0.1287, 0.1016, 0.289], ["O", "8f", 0.1487, 0.064, 0.0181], ["O", "8f", 0.1705, 0.3846, 0.351], ["O", "8f", 0.1976, 0.4049, 0.0413], ["Cl", "8f", 0.0695, 0.2723, 0.5742]], "relaxed_in": "r²SCAN+U (U = 2.5 eV on Fe)", "starting_structure": "a measured one from the Crystallography Open Database"}, "ground_state": {"method": "r²SCAN+U", "program": "dft", "energy_above_hull_meV_per_atom": 0, "magnetic_order": "ferrimagnetic", "kind_of_order_is_decided_in_this_method": false}, "notes_on_the_results": {"notes": ["By Löwdin's projections, Cl's p orbital along the axis of Vzz holds 1.83 electrons, and the two across it 1.90 each on average. These counts move charge from anions to cations, so they compare only between sites with like neighbours, and to about 0.03 electron. In our tests an imbalance of under 0.2 electron followed the gradient poorly.", "The remaining notes are on the crystal's structure and ground state.", "The magnetic order is undecided, since the lowest states are too close to rank with confidence.", "The electrons with a U may settle in several states, and this is the lowest that a search found in this cell."]}, "run_times": {"this_property": ["r²SCAN+U single point with electric field gradients (32 atoms, 96 k-points, spin-polarised): 2.8 min on 16 vCPUs (AMD EPYC).", "r²SCAN+U single point (32 atoms, 96 k-points, spin-polarised): 3.0 min on 16 vCPUs (AMD EPYC).", "Together these used 93 vCPU-minutes."]}}